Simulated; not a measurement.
{"formula": "La16Mg3Ni4Al", "space_group": "R3m", "property": "relaxed structure and formation energy", "method": {"name": "r²SCAN", "program": "dft", "known_error": "On alloys and other crystals with few anions or none in our tests, it missed measured formation enthalpies by 0.05 eV per atom and volumes by 1.5% on average. Its competing phases and elements may have used any of our builds. Put on one zero, their energies agreed within 0.13 meV per atom in nine of ten, but about one magnetic run in fifty ended in another state."}, "notes": ["A learned potential took the relaxation's first steps, and DFT finished it. No distortion of lower symmetry was looked for, except any that an order of spins or orbitals brings, so the crystal may be unstable against one.", "The hull is built from a list of measured and predicted phases of these elements, in the same method. Most of those were relaxed by a learned potential and then loosely by DFT, which in a few left the potential's cell as it was.", "In our tests the cohesive energies of 22 transition metals missed by 0.4 eV per atom on average, and a compound carries its elements' errors in proportion.", "The states at the Fermi level are averaged over about 0.1 eV.", "A label such as La1 counts that element's sites, in the structure's order.", "Our list of phases has no other structure of this formula, so none was compared."], "values": {"formation_energy_eV_per_atom": -0.187, "energy_above_hull_meV_per_atom": 9, "cohesive_energy_eV_per_atom": 3.95, "band_gap_eV": 0.0, "states_at_fermi_level_per_eV_per_atom": 1.06, "unenhanced_sommerfeld_coefficient_mJ_per_K2_per_mol_of_atoms": 2.51, "density_g_per_cm3": 5.91, "volume_Å3_per_atom": 29.91, "magnetic_order": "none", "dimensions_of_bonding": 3, "is_polar": true, "nearest_neighbours_Å": {"La–Ni": 2.89, "Mg–Mg": 3.07, "Mg–Al": 3.11, "La–Al": 3.36, "La–Mg": 3.49}, "neighbours": {"La1": "3 Ni at 2.89 Å, 9 La (3 at 3.66, 3 at 3.81 and 3 at 3.83 Å) and 3 Mg at 3.67 Å", "La2": "1 Al at 3.36 Å, 10 La at 3.56 to 3.81 Å, 1 Mg at 3.60 Å and 2 Ni at 3.62 Å", "La3": "2 Ni at 2.96 Å (150° apart), 1 Mg at 3.56 Å, 1 Al at 3.58 Å and 10 La at 3.71 to 3.91 Å", "La4": "3 Ni (2 at 2.90 and 1 at 2.94 Å), 9 La at 3.56 to 3.87 Å, 2 Mg at 3.62 Å and 1 Al at 3.63 Å", "La5": "2 Ni at 2.91 and 2.93 Å (154° apart), 2 Mg at 3.69 Å and 10 La at 3.75 to 3.86 Å", "La6": "2 Mg at 3.49 Å, 2 Ni at 3.61 and 3.65 Å and 10 La at 3.64 to 3.81 Å", "Mg": "2 Mg at 3.07 Å, 1 Al at 3.11 Å and 9 La at 3.49 to 3.69 Å [icosahedron]", "Ni1 and Ni2": "9 La (6 at 2.89 to 2.96 and 3 at 3.61 to 3.65 Å)", "Al": "3 Mg at 3.11 Å and 9 La (3 at 3.36, 3 at 3.58 and 3 at 3.63 Å) [icosahedron]"}, "lowest_mixture_of_other_formulas": [{"formula": "La23Mg4Ni7", "space_group": "P6_3mc", "share_of_atoms": 0.773, "formation_energy_eV_per_atom": -0.182, "structure_is_from": "the Materials Project"}, {"formula": "La3Al", "space_group": "P6_3/mmc", "share_of_atoms": 0.136, "formation_energy_eV_per_atom": -0.259, "structure_is_from": "the Materials Project"}, {"formula": "LaMg", "space_group": "Pm-3m", "share_of_atoms": 0.068, "formation_energy_eV_per_atom": -0.125, "structure_is_from": "the Materials Project"}, {"formula": "LaNiAl", "space_group": "C2/m", "share_of_atoms": 0.023, "formation_energy_eV_per_atom": -0.532, "structure_is_from": "OQMD"}], "energy_above_that_mixture_meV_per_atom": 9}, "structure": {"cell": {"a": 10.049, "c": 24.628}, "sites": [["La", "3a", 0, 0, 0], ["La", "9b", 0.123, 0.877, 0.6604], ["La", "9b", 0.1298, 0.8702, 0.4108], ["La", "9b", 0.2051, 0.7949, 0.7929], ["La", "9b", 0.2071, 0.7929, 0.9494], ["La", "9b", 0.2074, 0.7926, 0.2], ["Mg", "9b", 0.2314, 0.7686, 0.536], ["Ni", "3a", 0, 0, 0.2038], ["Ni", "9b", 0.1438, 0.8562, 0.059], ["Al", "3a", 0, 0, 0.7658]], "relaxed_in": "r²SCAN", "before_relaxation": {"source": "a guess, made by putting other elements into another crystal's structure, and relaxing or resizing it with learned potentials", "space_group": "R3m", "cell": {"a": 10.094, "c": 24.536}, "sites": [["La", "3a", 0, 0, 0], ["La", "9b", 0.1215, 0.8785, 0.662], ["La", "9b", 0.1286, 0.8714, 0.4099], ["La", "9b", 0.205, 0.795, 0.7939], ["La", "9b", 0.2081, 0.7919, 0.9503], ["La", "9b", 0.2092, 0.7908, 0.2007], ["Mg", "9b", 0.2313, 0.7687, 0.5362], ["Ni", "3a", 0, 0, 0.2046], ["Ni", "9b", 0.1438, 0.8562, 0.0595], ["Al", "3a", 0, 0, 0.767]]}}, "notes_on_the_results": {"notes": ["The formation energy is relative to double hcp La, hcp Mg, ferromagnetic fcc Ni and fcc Al.", "The relaxed crystal is itself among the listed phases, one built by analogy with a form of Y₁₆Mg₃Ni₄Al.", "No lower state came from starting with parallel or opposed spins."]}, "run_times": {"relaxation_and_ground_state": ["The learned potential PET-OMat, first guess at the structure, which DFT may not use (24 atoms): 9 s on 4 vCPUs (Intel Xeon).", "r²SCAN single point, 2 runs (24 atoms): 43 s (4×4×4 k-mesh, light settings) and 2.5 min (16 k-points, spin-polarised) on 4 vCPUs (AMD EPYC).", "r²SCAN single point, 20 runs: from 38 s (24 atoms, 5×5×5 k-mesh) to 2.9 min (48 atoms, 32 k-points, spin-polarised, light settings) on 16 vCPUs (AMD EPYC), summing to 24 min.", "r²SCAN relaxation (24 atoms, 4×4×4 k-mesh, 6 steps): 44 s on 16 vCPUs (AMD EPYC).", "r²SCAN single point with band energies (24 atoms, 4×4×4 k-mesh, bands at 60 k-points): 75 s on 16 vCPUs (AMD EPYC).", "Together these used 7.3 vCPU-hours."]}}